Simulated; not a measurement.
{"formula": "LaPt2CuGa", "space_group": "I-4m2", "property": "electric field gradients and quadrupole couplings", "method": {"name": "r²SCAN", "program": "dft", "known_error": "These runs use's own PAW data, which differ from the ground state's."}, "notes": ["The gradients are for atoms at rest. Vzz is the tensor's principal value of largest size. A coupling is the size of eQVzz/h, for the isotope's tabulated quadrupole moment Q (Stone, IAEA, INDC(NDS)-0833, 2021).", "Spin–orbit coupling is left out, which can move the gradients at and beside Pt. In our tests it moved some heavy elements' by next to nothing, and Bi's in Bi₂Se₃ by over half.", "We haven't compared a gradient at Pt with measurement, so the known error doesn't cover it."], "caution": "Some of these results are doubtful; see the notes after them.", "structure": {"cell": {"a": 4.093, "c": 11.441}, "sites": [["La", "2a", 0, 0, 0], ["Pt", "4e", 0, 0, 0.3824], ["Cu", "2c", 0, 0.5, 0.25], ["Ga", "2d", 0, 0.5, 0.75]], "relaxed_in": "r²SCAN", "starting_structure": "a calculated one from the Alexandria database"}, "values": {"sites": {"La": {"Vzz_1e21_V_per_m2": 10.3, "asymmetry": 0.0, "isotope": "139La", "quadrupole_coupling_size_MHz": 51.4, "highest_NQR_line_MHz": 11.0}, "Pt": {"Vzz_1e21_V_per_m2": -19.9, "asymmetry": 0.32, "Vzz_axis": "along c (towards a neighbouring Pt)"}, "Cu": {"Vzz_1e21_V_per_m2": 0.33, "asymmetry": 0.0, "isotope": "63Cu", "quadrupole_coupling_size_MHz": 1.75, "highest_NQR_line_MHz": 0.877}, "Ga": {"Vzz_1e21_V_per_m2": -2.03, "asymmetry": 0.0, "isotope": "69Ga", "quadrupole_coupling_size_MHz": 8.39, "highest_NQR_line_MHz": 4.2}}}, "ground_state": {"method": "r²SCAN", "program": "dft", "energy_above_hull_meV_per_atom": 63, "magnetic_order": "none"}, "notes_on_the_results": {"notes": ["By Löwdin's projections in the DFT code, Pt's d orbitals hold 9.07 electrons, and dxy + dx²−y² − (dxz + dyz)/2 − dz² is +0.03, with z along the axis of Vzz. These counts move charge from anions to cations, so they compare only between sites with like neighbours, and to about 0.03 electron. A positive imbalance makes Vzz more positive, but uneven p orbitals, which aren't counted, often outweigh it.", "The gradient at Pt is what is left of large parts that cancel.", "At La, Cu and Ga, a coarser mesh of k-points may change the gradient by up to a quarter, or by 0.04 × 10²¹ V/m² where it is small."]}, "run_times": {"this_property": ["r²SCAN single point with electric field gradients (5 atoms, 4,000 k-points): 37 s on 4 vCPUs (Intel Xeon).", "r²SCAN single point with electric field gradients on a coarser k-mesh as a check (5 atoms, 1,944 k-points): 36 s on 4 vCPUs (Intel Xeon).", "r²SCAN single point (5 atoms, 864 k-points): 26 s on 4 vCPUs (AMD EPYC).", "Together these used 6.6 vCPU-minutes."]}}